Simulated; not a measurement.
{"material": "amorphous Co₆₀Si₂₀Zr₁₂Mo₈", "nominal_atomic_percent": {"Co": 60.0, "Mo": 8.0, "Si": 20.0, "Zr": 12.0}, "how_its_cells_were_made": "The learned potential PET-OMat-S 1.0 cooled 4 melts of about 100 atoms (starting temperature 1900 to 2400 K) at 21 to 26 K/ps, with its pressure corrected to DFT's, to 45% of their starting temperature, and then to 300 K in a few ps. VASP, in r²SCAN at one k-point, with collinear spin from a ferromagnetic start, then relaxed each glass's atoms and volume at 0 K. So fast a quench leaves more disorder than a real glass has, and the composition may really crystallise or unmix.", "cell": "Number 1 of 4. One cell's values scatter about the glass's.", "atoms_in_the_cell": {"Co": 60, "Mo": 8, "Si": 20, "Zr": 12}, "structure": {"method": "A learned potential's quench, relaxed in r²SCAN by VASP.", "cubic_cell_side_angstrom": 10.842, "positions_angstrom": {"Co": [[3.28, 2.16, 0.31], [9.7, 0.81, 6.28], [6.93, 7.28, 8.25], [2.46, 8.94, 1.43], [9.18, 8.7, 2.21], [1.51, 0.41, 5.35], [4.46, 3.74, 8.01], [5.24, 3.73, 10.55], [3.73, 3.17, 3.69], [6.11, 6.9, 10.5], [7.34, 1.23, 6.59], [4.65, 8.7, 10.78], [3.91, 5.02, 5.65], [6.13, 4.11, 4.17], [1.9, 3.4, 1.97], [7.42, 7.79, 3.23], [0.14, 1.31, 8.77], [3.86, 7.51, 5.24], [2.23, 8.39, 7.36], [9.45, 8.08, 8.93], [9.74, 4.93, 0.6], [9.4, 10.55, 9.15], [8.19, 1.64, 1.42], [10.8, 4.93, 3.05], [10.34, 0.83, 0.29], [8.22, 3.87, 6.3], [5.17, 8.59, 6.9], [3.16, 2.65, 5.96], [1.48, 8.61, 5.01], [8.35, 3.96, 2.53], [10.45, 5.06, 6.73], [7.16, 7.77, 5.61], [3.36, 9.86, 5.98], [10.84, 7.52, 7.07], [3.47, 9.99, 8.67], [9.96, 3.46, 4.72], [7.56, 4.15, 0.21], [3.53, 0.71, 4.27], [2.56, 2.1, 8.69], [7.35, 8.98, 9.92], [8.51, 10.27, 0.49], [7.36, 10.5, 2.54], [0.67, 9.48, 8.67], [1.5, 2.54, 4.08], [8.12, 5.46, 4.48], [0.19, 7.12, 1.53], [8.64, 9.98, 4.53], [9.84, 0.03, 2.44], [1.71, 0.17, 10.31], [0.32, 3.78, 8.99], [7.22, 0.55, 8.87], [5.45, 1.68, 4.7], [4.89, 1.58, 9.57], [6.19, 10.83, 0.31], [4.21, 5.41, 3.31], [6.89, 3.11, 8.46], [4.66, 7.81, 2.58], [4.66, 10.25, 2.11], [9.25, 2.61, 10.15], [1.91, 6.46, 6.16]], "Mo": [[2.75, 4.38, 10.0], [3.34, 6.52, 0.53], [6.22, 5.55, 6.63], [2.15, 4.5, 7.48], [10.37, 2.62, 2.12], [10.84, 9.19, 0.28], [8.66, 7.23, 0.16], [0.66, 2.57, 6.58]], "Si": [[3.18, 9.31, 3.64], [8.67, 6.63, 6.78], [3.93, 4.16, 1.47], [1.08, 5.15, 0.98], [0.02, 9.73, 6.38], [10.58, 1.16, 4.22], [2.38, 8.58, 10.05], [5.78, 6.6, 4.33], [1.06, 2.47, 10.76], [6.91, 2.08, 10.49], [5.63, 9.73, 8.85], [3.85, 10.82, 0.08], [0.63, 9.11, 2.89], [9.06, 2.34, 7.87], [1.85, 0.27, 7.52], [9.03, 6.21, 2.43], [6.07, 5.18, 9.1], [1.21, 4.6, 4.98], [5.96, 3.14, 6.27], [6.53, 8.69, 1.33]], "Zr": [[5.88, 9.81, 4.53], [4.73, 0.91, 7.12], [6.3, 5.7, 1.8], [5.56, 2.0, 2.09], [1.92, 0.68, 2.13], [8.8, 5.04, 8.87], [8.05, 9.49, 7.15], [3.97, 6.81, 8.47], [0.7, 6.52, 9.46], [2.11, 6.66, 3.27], [7.95, 1.88, 4.15], [9.98, 7.52, 4.59]]}}, "density": {"method": "The volume that VASP's r²SCAN gave after the learned potential's quench.", "known_error": "Against 31 measured amorphous metals it was 3% high on average, and its root-mean-square error in a change was 9%.", "g_per_cm3": 7.76}}